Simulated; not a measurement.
{"formula": "Rb3YU2Te6", "space_group": "C2/m", "property": "effective masses", "method": {"name": "r²SCAN+rVV10 without spin–orbit coupling or phonons, as the bare bands' conductivity masses, averaged over each edge's carriers at 300 K", "program": "The DFT code and BoltzTraP2 26.3.1"}, "notes": ["A carrier's mass is the harmonic mean over directions.", "The distance to the next band is the least at one k-point, among the states within 0.1 eV of the edge.", "A density-of-states mass is that of one band with both spins which would hold as many carriers.", "The moments are held in their order, which a real crystal may have lost at 300 K. Another order, even of nearly the same energy, can halve or double a heavy mass.", "Values are capped at 50 mₑ. A heavier mass is only rough, and the interpolation's noise can make it far too light.", "In reality an actinide's 5f bands are much changed by spin–orbit coupling and by correlation, which are left out, so the figures for any edge that is made of them are only a rough guide.", "Coordinates of k are in the reciprocal axes of the conventional cell.", "The remaining notes are on the crystal's structure and ground state.", "A partly filled 5f shell has several states in r²SCAN, and a calculation can end in one that is up to 0.1 eV per atom above the lowest, with another gap and another ranking of the magnetic orders.", "The ground state's moments on uranium are the spins alone, without the orbital moments that spin–orbit coupling brings. The real moments on uranium, and their order, may be quite different, or they may vanish.", "The ground state's two gaps alone don't show whether spin–orbit coupling has inverted the bands.", "With spin–orbit coupling a gap in r²SCAN+rVV10 is usually too narrow, unless the bands are inverted, so it needn't be nearer the real one than the gap without.", "r²SCAN+rVV10 can choose the wrong magnetic order, or give one to a crystal that really has none."], "caution": "Some of these results are doubtful; see the notes after them.", "structure": {"cell": {"a": 7.936, "b": 13.744, "c": 8.845, "beta": 107.41}, "sites": [["Rb", "2a", 0, 0, 0], ["Rb", "4g", 0, 0.3312, 0], ["Y", "2d", 0, 0.5, 0.5], ["U", "4h", 0, 0.1664, 0.5], ["Te", "4i", 0.2429, 0, 0.7065], ["Te", "8j", 0.2315, 0.3369, 0.7056]], "relaxed_in": "r²SCAN+rVV10", "starting_structure": "a calculated one from the Alexandria database"}, "values": {"electron_mass_mₑ": 0.44, "electron_masses_by_direction_mₑ": {"along a": 0.37, "along b": 0.37, "normal to the ab plane": 0.71}, "electron_density_of_states_mass_mₑ": 0.76, "effective_density_of_conduction_states_at_300_K_per_cm3": 1.7e+19, "conduction_bottom_at": "zone-boundary point k = (0, 1, 0)", "distance_to_the_next_conduction_band_of_its_spin_eV": 0.22, "distance_to_the_conduction_bottom_of_the_other_spin_eV": 0.29, "hole_mass_mₑ": 7.5, "hole_masses_by_direction_mₑ": {"along a": 5.0, "along b": 5.1, "normal to the ab plane": "over 50"}, "hole_density_of_states_mass_mₑ": 9.0, "effective_density_of_valence_states_at_300_K_per_cm3": 6.7e+20, "valence_top_at": "near k = (0.59, 0, −0.4)", "distance_to_the_next_valence_band_of_its_spin_eV": 0.0, "distance_to_the_valence_top_of_the_other_spin_eV": 1.43}, "ground_state": {"method": "r²SCAN+rVV10", "program": "dft", "energy_above_hull_meV_per_atom": 1, "magnetic_order": "ferromagnetic", "kind_of_order_is_decided_in_this_method": false}, "notes_on_the_results": {"notes": ["Spin–orbit coupling, which is left out, takes much of r²SCAN+rVV10's gap, so the real masses may be far from these, and even several times lighter.", "The valence band comes within 0.02 eV of its top at a point near k = (0.61, 0, −0.2) too.", "Holes, whose edge lies at a point near k = (0.59, 0, −0.4): 4.98 mₑ along a, 5.13 along b and 220 normal to the ab plane, with a harmonic mean of 7.49. Their band comes within 0.02 eV of that edge at a point near k = (0.61, 0, −0.2). Their density-of-states mass, that of one band with both spins which would hold as many carriers as all their valleys do, is 8.98 mₑ. At the edge's own wavevector, the next band of its spin lies 0.03 eV lower. Among the states within 0.1 eV of the edge, that vertical distance falls to zero. The other spin's edge lies about 1.43 eV lower.", "The gap of these bands, 0.35 eV, is well under HSE06's, 1.29, so their edges may be other states than the real ones, or have other shapes.", "The remaining notes are on the crystal's structure and ground state.", "The magnetic order is undecided, since the lowest states are too close to rank with confidence.", "The gap depends on the order: in r²SCAN+rVV10 and on the same k-points, another state, with opposed spins and no net moment, has a gap that is 0.09 eV wider.", "The magnetic order is in doubt, since the runs that ranked the orders may have filled the orbitals differently.", "In r²SCAN+rVV10, a gap as narrow as this crystal's is often half the real one, or less."], "on_the_method": {"known_error": "We have no test on magnets or on bands as narrow as its holes', whose masses depend strongly on the functional, and whose real carriers often hop as small polarons."}}, "run_times": {"this_property": ["r²SCAN+rVV10 single point with band energies, 7 runs (12 atoms, 100 k-points, spin-polarised): from 9.8 min (bands at 320 k-points) to 21 min (bands at 265 k-points) on 16 vCPUs, summing to 96 min.", "BoltzTraP2, band interpolation and Boltzmann transport (12 atoms, 11 bands, 769 irreducible k-points): 28 s on 4 vCPUs (AMD EPYC).", "Together these used 26 vCPU-hours."]}}